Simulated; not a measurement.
{"formula": "Ni3Cu", "space_group": "Imm2", "property": "magnetocrystalline anisotropy and orbital moments", "method": {"name": "r²SCAN with spin–orbit coupling, in the projected form, by second variation, summed by tetrahedra, without the spins' canting", "program": "dft", "known_error": "On 20 ferromagnetic metals in our tests, given their measured structures and orders, it had the measured easy direction for 16 and the anisotropy constant within a factor of two for 10, but another order can reverse its sign. r²SCAN has no unique form for spins that can tilt. On 60 random magnets with small cells, in the DFT code but with smearing, older PAW data and coarser k-meshes, the spin–orbit part in its multicollinear form, which we trust less, differed from the projected form's by a median of 21%, and had the other sign for 6."}, "notes": ["The anisotropy field is 2K/M, the magnetic hardness is √(K/μ₀M²), and the bound on the energy product is for a coercivity as large as that field.", "The anisotropy is for 0 K, and includes the dipolar energy. We haven't tested the orbital moments against measurements.", "An element's sites are numbered as they come in the structure.", "The remaining notes are on the crystal's structure and ground state.", "r²SCAN can give a metal moments that are too large, or that the real one lacks, and can choose the wrong order."], "caution": "The crystal's structure or ground state is in some doubt; see the notes after the results.", "structure": {"cell": {"a": 2.467, "b": 8.118, "c": 4.286}, "sites": [["Ni", "2a", 0, 0, 0], ["Ni", "4d", 0, 0.2528, 0.3344], ["Cu", "2b", 0, 0.5, 0.9984]], "relaxed_in": "r²SCAN", "starting_structure": "a calculated one from the Alexandria database"}, "values": {"anisotropy_constant_MJ_per_m3": 0.13, "anisotropy_energy_meV_per_magnetic_atom": 0.012, "easy_axis": "a", "hard_axis": "b", "direction_is_clear_of_the_k_point_error": true, "anisotropy_field_T": 0.61, "magnetic_hardness_parameter": 0.75, "bound_on_the_energy_product_kJ_per_m3": 60, "spin_magnetisation_T": 0.55, "orbital_moments_μB": {"spins along a": {"Ni1": 0.051, "Ni2": 0.05}, "spins along c": {"Ni1": 0.053, "Ni2": 0.051}}}, "ground_state": {"method": "r²SCAN", "program": "dft", "energy_above_hull_meV_per_atom": 59, "magnetic_order": "ferromagnetic"}, "notes_on_the_results": {"notes": ["Spin–orbit coupling is added to the collinear state by second variation. In r²SCAN the spin moments within atomic spheres are Ni1 0.72, Ni2 0.75 μB.", "The easiest direction is a. Spins along c cost 0.0119 meV per magnetic atom more, and along b, the hardest, 0.0133. The barrier between the first two is K = 0.133 MJ/m³, to within about 0.053 from the k-points and how they are summed.", "In meV per magnetic atom, the energy along c less that along a is made of +0.0075 from spin–orbit coupling in second variation with smearing, +0.0029 from removing the smearing and +0.0016 from the dipolar fields between the atoms (without a sample's shape). Half the change in each element's spin–orbit energy is Ni +0.0128, Cu −0.0044. That splits what two elements cause together equally between them, and would add up to the first part if second order were exact.", "Orbital moments are means over a site's atoms, projected on orthogonalised (Löwdin) atomic orbitals, in second variation, and positive where parallel to the atom's spin.", "The dipolar part is summed over the spin density of the run without spin–orbit coupling. It leaves out each atom's field on itself, taking an atom to be all the points that lie nearest to it. With touching spheres as the atoms, it would be +0.0015 meV per magnetic atom, in place of +0.0016.", "In its projected form, r²SCAN sees the spin density only along the direction that is being tested, so a tilt of the spins away from that direction has no exchange field. Symmetry lets the spins cant when they lie along some of these directions. The projected form leaves out the energy of that canting, which can exceed the whole anisotropy, and reverse its sign.", "The finest k-mesh has 27,648 points. The directions' energies are summed on it by tetrahedra, which have no smearing but converge more slowly with the k-mesh. The density, the spin and orbital moments and the elements' shares have a Gaussian smearing of 0.1 eV. The PAW data and the cutoff, of 528 eV, are the defaults of the DFT code.", "The remaining notes are on the crystal's structure and ground state.", "Another structure of this formula, one from Alexandria in space group R-3m, lies 33 meV per atom below the crystal."]}, "run_times": {"this_property": ["r²SCAN single point (4 atoms, 1,024 k-points, spin-polarised): 40 s on 4 vCPUs (Intel Xeon).", "NumPy and SciPy, dipolar sum over the spin density: 2 s on 4 vCPUs (Intel Xeon).", "r²SCAN single point with force-theorem magnetic anisotropy, continued from the converged state, 2 runs (4 atoms, 1,024 k-points, spin-polarised): 4.2 min (8,192-point k-mesh for the non-self-consistent bands) and 11 min (27,648-point k-mesh for the non-self-consistent bands) on 4 vCPUs (Intel Xeon).", "Together these used 63 vCPU-minutes."]}}